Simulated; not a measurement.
{"formula": "PbBeCrF6", "space_group": "P1", "property": "band gap", "method": {"name": "HSE06, without phonons or spin–orbit coupling, but for the values that name the coupling", "program": "dft", "known_error": "In our tests on 44 magnetic insulators of 3d metals, HSE06 missed the measured gap, mostly an edge of absorption, by 0.7 eV on average, and was usually too wide."}, "notes": ["Whether the gap is direct is judged in the zone of the magnetic cell, which is twice as large as the crystal's primitive cell and folds its bands.", "Excitations within a partly filled d shell can absorb light far below this gap.", "That is with the moments along c, and is only an estimate, since a magnet's band edges may be other states in the two methods.", "The remaining notes are on the crystal's structure and ground state.", "r²SCAN+U can choose the wrong magnetic order, or give one to a crystal that really has none."], "caution": "The crystal's structure or ground state is in some doubt; see the notes after the results.", "structure": {"cell": {"a": 4.984, "b": 5.454, "c": 5.115, "alpha": 83.37, "beta": 84.33, "gamma": 64.73}, "sites": [["Pb", "1a", 0, 0, 0], ["Be", "1a", 0.7101, 0.6871, 0.6183], ["Cr", "1a", 0.3182, 0.3461, 0.467], ["F", "1a", 0.1394, 0.1173, 0.3656], ["F", "1a", 0.4765, 0.5761, 0.61], ["F", "1a", 0.5622, 0.3208, 0.1414], ["F", "1a", 0.5832, 0.9457, 0.7687], ["F", "1a", 0.843, 0.74, 0.3427], ["F", "1a", 0.9904, 0.4589, 0.7642]], "relaxed_in": "r²SCAN+U (U = 1 eV on Cr)", "starting_structure": "a calculated one from the Alexandria database"}, "values": {"band_gap_eV": 3.92, "gap_type": "indirect, but nearly direct", "least_direct_gap_eV": 3.94, "band_gap_with_spin_orbit_eV": 3.57, "sizes_of_the_largest_moments_within_atomic_spheres_μB": {"Cr": 3.08}}, "ground_state": {"method": "r²SCAN+U", "program": "dft", "energy_above_hull_meV_per_atom": 64, "band_gap_eV": 2.57, "band_gap_with_spin_orbit_eV": 2.22, "magnetic_order": "antiferromagnetic", "kind_of_order_is_decided_in_this_method": false}, "notes_on_the_results": {"notes": ["The gap with spin–orbit coupling is HSE06's, less the 0.35 eV that the coupling takes from the gap in r²SCAN+U on this structure.", "The remaining notes are on the crystal's structure and ground state.", "The magnetic order is undecided, since the lowest states are too close to rank with confidence.", "The gap depends on the order: in r²SCAN+U and on the same k-points, another state, with a net moment of 4.0 μB per formula unit, has a gap that is 0.13 eV narrower."]}, "run_times": {"this_property": ["HSE06 single point with band energies (18 atoms, 32 k-points, bands at 4 k-points, spin-polarised): 30 s on 16 vCPUs (AMD EPYC)."]}}